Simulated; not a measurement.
{"formula": "GaAlO3", "space_group": "C2/m", "property": "a calculation that gave no result", "of": {"calculation": "a search for hops in a learned potential", "settings": {"ion": "Al", "by": "interstitial"}}, "method": {"name": "a search for hops in a learned potential, for the crystal as relaxed in r²SCAN", "program": "UPET 0.3.1, and the DFT code"}, "notes": ["The remaining notes are on the crystal's structure and ground state.", "The gap in r²SCAN is typically 20 to 30% too narrow, by our tests."], "structure": {"cell": {"a": 12.003, "b": 2.954, "c": 5.724, "beta": 104.26}, "sites": [["Ga", "4i", 0.0915, 0, 0.2969], ["Al", "4i", 0.3399, 0, 0.1816], ["O", "4i", 0.1651, 0, 0.6174], ["O", "4i", 0.1751, 0, 0.0611], ["O", "4i", 0.4988, 0, 0.2409]], "relaxed_in": "r²SCAN", "starting_structure": "an ordered model of a disordered alloy, made by putting other elements into a structure from the Materials Project or the Crystallography Open Database and relaxing it with the learned potential PET-OMat"}, "ground_state": {"method": "r²SCAN", "program": "dft", "energy_above_hull_meV_per_atom": 2, "magnetic_order": "none"}, "notes_on_the_results": {"notes": ["No barrier is given for interstitial Al, since the search in the learned potential failed to reach the saddle of a hop that may decide the barrier, and a second search, in PET-OMat, gave no sound path either. So DFT had no sound path to calculate. The search ran in the learned potential PET-MAD, in a supercell of 60 atoms that repeats every 8.5 Å, with the crystal's lattice held. The interstitial and its saddles were then relaxed again in a cell of 300 atoms (14.5 Å), whose energies are given. The potential has no notion of charge. The interstitial can rest in several forms. Form A is at (0.51, 0.50, 0.41), with 4 O at 1.76 to 1.95 Å, 2 more O at 2.30 to 2.45 Å and 2 Ga at 2.54 Å (1 atom of Ga has moved 1.5 Å). Form B, which is 0.12 eV higher, is at (0.02, 0.00, 0.08), with 4 O at 1.78 to 2.07 Å, 2 more O at 2.26 Å and 2 Ga at 2.53 to 2.58 Å (1 atom of Ga has moved 1.5 Å). Form C, which is 0.93 eV higher, is at (0.21, 0.50, 0.50), with 3 O at 1.73 to 1.80 Å and 3 Ga at 2.29 to 2.67 Å. Form D, which is 0.60 eV higher, is a pair of Al atoms 2.88 Å apart that share one Al site. Energies are counted from the interstitial's lowest form. The interstitial's lowest hops are one from form A to form A, of 1.14 Å, with its saddle at 0.18 eV (1.29 in the smaller cell); one from form A to form B, of 1.92 Å, at 1.18 eV; one from form B to form D, in which 2 atoms move together, by 1.77 and 1.30 Å, at 1.39 eV (2.00 in the smaller cell); one from form B to form D, in which 2 atoms move together, by 1.69 and 1.30 Å, at 2.03 eV in the smaller cell; one from form D to form C, in which 2 atoms move together, by 2.80 and 1.30 Å, at 2.29 eV (2.82 in the smaller cell). A saddle that is given only for the smaller cell couldn't be followed into the larger. Of 15 candidate hops, 6 were followed to a saddle. As the potential relaxes them, without DFT, the hops that it followed to a saddle cross the crystal along b at 1.39 eV, which fails a check and may be far off. That figure doesn't count as a value. Halfway along, and roughly relaxed by the potential in the smaller cell, one hop whose saddle wasn't reached lies at 1.49 eV. The search broke down there, so that is no result. Its band had its highest image at 35.72 eV when given up, which is no result either. The search was then repeated with PET-OMat as the potential. As the potential relaxes them, without DFT, the hops that it followed to a saddle cross the crystal along b at 1.04 eV, which is at best an upper limit. That figure doesn't count as a value. Halfway along, and roughly relaxed by the potential in the smaller cell, one hop whose saddle wasn't reached lies at 0.58 eV. The search broke down there, so that is no result. Its band had its highest image at 26.60 eV when given up, which is no result either. Every barrier, place, length and energy here, but the perfect crystal's, comes from structures that the learned potential relaxed and DFT didn't. Fixed settings of the search for hops, unless a run says otherwise: BFGS relaxes the defect's forms to 0.015 eV/Å or for 150 steps, whichever comes first. A band starts with 5 to 9 images between its ends, and has springs of 1 eV/Å² and the improved tangent. FIRE moves it to 0.3 eV/Å or for 25 steps, and then, with its top image climbing and looser limits for the others, to 0.04 eV/Å or for 80 steps. A band that passes a resting place is split there. A top image that hasn't settled is then moved on its own, by BFGS. A hop is given up if its ends relax to other places, if over 0.12 eV/Å is left on its top image, or if an atom jumps over 2.2 Å between images. In a larger cell BFGS relaxes each form and saddle to 0.01 eV/Å or for 110 steps, with a saddle kept from moving along its band. Any band still running 120 minutes into the search is stopped, and so is any relaxation at 180 minutes. Within one search, any second potential only recalculates the energies, with no atom moved, and its figures aren't given here."]}, "run_times": {"this_calculation": ["The learned potential PET-MAD, relaxations and nudged elastic bands for an interstitial's hops (61 atoms, at least 6 paths, minima and saddles relaxed again with 301 atoms): 2.0 h on 16 vCPUs (Intel Xeon).", "The learned potential PET-OMat, relaxations and nudged elastic bands for an interstitial's hops (61 atoms, at least 8 paths, minima and saddles relaxed again with 301 atoms): 1.8 h on 16 vCPUs (Intel Xeon).", "Together these used 62 vCPU-hours."]}}